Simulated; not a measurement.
{"formula": "Cu2CdSiTe4", "space_group": "I-42m", "property": "point defect", "of": {"defect": "N on Te's site"}, "method": {"name": "DD-RSH-CAM supercell at one k-point, with the atoms held where r²SCAN+rVV10 left them after a search in PBEsol, and corrected for its size", "program": "VASP 6.6.1, with our DFT code for the band gap and the permittivities, and pydefect 0.10.1 for the correction", "known_error": "Four deep acceptors' levels were 0.4 to 1.2 eV deeper than measured."}, "notes": ["Charges from +1 to −1 were calculated, in a supercell of 48 atoms whose images lie 11.3 Å apart. There, at one mean-value k-point, away from Γ, VASP relaxed six defect structures with PBEsol, and then, with r²SCAN+rVV10, the best at each charge that the defect held. A relaxation stops, often at its first step in the second functional, once it is predicted to gain under 4 meV more in the first or 8 meV in the second, and that gain is counted. One that runs out of steps may have up to 50 meV left. The size correction (after Kumagai and Oba) uses a static permittivity of 12.4 to 12.6 by axis.", "Only the nearest neighbours are listed, so longer bonds may be left out.", "A shallow level's depth isn't the hybrid's own, since the model takes its mass and permittivity from the study in r²SCAN.", "The remaining notes are on the crystal's structure and ground state.", "r²SCAN+rVV10 puts Cu's and Ag's filled d levels too high, so such a compound's gap is typically 0.6 to 1.1 eV too narrow, and can close.", "With spin–orbit coupling a gap in r²SCAN+rVV10 is usually too narrow, so it needn't be nearer the real one than the gap without."], "caution": "Some of these results are doubtful; see the notes after them.", "structure": {"cell": {"a": 6.116, "c": 11.785}, "sites": [["Cu", "4d", 0, 0.5, 0.25], ["Cd", "2a", 0, 0, 0], ["Si", "2b", 0, 0, 0.5], ["Te", "8i", 0.2299, 0.2299, 0.3652]], "relaxed_in": "r²SCAN+rVV10", "starting_structure": "a calculated one from the Materials Project"}, "values": {"host_band_gap_eV": 1.51, "stable_charges": [0, -1], "transition_levels": [{"charges": "0/-1", "above_valence_band_eV": 0.04, "below_conduction_band_eV": 1.47, "kind": "shallow acceptor"}]}, "ground_state": {"method": "r²SCAN+rVV10", "program": "our DFT code", "energy_above_hull_meV_per_atom": 8, "magnetic_order": "none"}, "notes_on_the_results": {"notes": ["VASP then ran DD-RSH-CAM on two of the defect's structures and on the perfect cell, with the atoms held. Those are the states that were stable in r²SCAN or might become so, and the hybrid hasn't tested any other charge. The valence-band top is the perfect cell's highest level, moved by r²SCAN's step from its k-point to the true top, and the gap of 1.5 eV is DD-RSH-CAM's by our DFT code. These values leave out spin–orbit coupling, which narrows the ground state's gap by 0.17 eV. DD-RSH-CAM's share of exact exchange falls from 100% at short range to 9% at long range, which is the inverse of the crystal's electronic permittivity, and is half way between at 0.4 Å. In our tests DD-RSH-CAM gives Cu₂O its measured gap, but makes those of CuCl, CuBr and CuI 0.5 to 0.8 eV too wide.", "As the Fermi level rises through the gap, the defect's charge goes from 0 to −1. (0/−1) is shallow: no deeper state of its hole was found, and a hydrogen-like model with a calculated band mass of 0.46 free-electron masses binds it by roughly 0.04 eV. No positive state was found to be stable in the gap.", "Counting from the valence-band top, the study from r²SCAN+rVV10's energies, in HSE06's gap of 1.3 eV, has (0/−1) shallow, about 0.04 eV from the valence-band top by a hydrogen-like model.", "At a charge of −1, it has 1 Si at 1.70 Å, 2 Cu at 1.97 Å and 1 Cd at 2.27 Å, where Te had 1 Si at 2.55 Å, 2 Cu at 2.56 Å and 1 Cd at 2.83 Å, and lies 0.4 Å off the site, and 2 Cu atoms have moved 0.8 Å towards the defect's site.", "In DD-RSH-CAM some of the charge is in a band at a charge of 0, so that state is left out.", "At a charge of −1, DD-RSH-CAM leaves a force of 1.1 eV/Å, net of any in the perfect cell, on an atom, so that state might gain up to some tenths of an eV by relaxing.", "These further numbers aren't settled. A state at a charge of 0 isn't counted, since some of the charge is in a band. If it is counted, then by DD-RSH-CAM's own states, at 0 and −1, (0/−1) lies 0.12 eV above the valence-band top. The energy of so spread a hole depends on the cell. At its one k-point, the perfect crystal's highest filled level lies 0.15 eV below the valence-band top, and the hole gains up to 0.16 eV by exchange with itself."]}, "run_times": {"this_property": ["Our DFT code, r²SCAN DFPT permittivity and Born charges with their ground state (8 atoms, 200 k-points, further k-points of its own for the field's response): 65 s on 4 vCPUs (AMD EPYC 9R05).", "Our DFT code, RPA@r²SCAN dielectric matrix at one q-point with its ground state (8 atoms, 4 k-points, 920 empty bands, 150 eV screening cutoff): 21 s on 16 vCPUs (AMD EPYC).", "Our DFT code, DD-RSH-CAM single point (8 atoms, 75 k-points): 45 s on 16 vCPUs (AMD EPYC).", "Our DFT code, DD-RSH-CAM's screened stand-in single point with band energies (8 atoms, 75 k-points, bands at 3 k-points): 79 s on 16 vCPUs (AMD EPYC).", "Our DFT code, r²SCAN single point, 2 runs (8 atoms): 11 s (75 k-points) and 17 s (200 k-points) on 4 vCPUs (Intel Xeon).", "Our DFT code, r²SCAN single point with band energies, 3 runs (8 atoms, 5×5×5 k-mesh): from 7 s (bands at 4 k-points) to 17 s (bands at 70 k-points) on 4 vCPUs (AMD EPYC), summing to 32 s.", "Our DFT code, HSE06 single point with band energies (8 atoms, 75 k-points, bands at 3 k-points): 75 s on 16 vCPUs (Intel Xeon).", "Our DFT code, r²SCAN DFPT Γ-point phonons, permittivity and Born charges with their ground state (8 atoms, 200 k-points, further k-points of its own for the field's response): 4.3 min on 4 vCPUs (Intel Xeon 6975P-C).", "pydefect, finite-size charge corrections, 6 runs: 2 to 3 s each on 4 vCPUs, summing to 13 s.", "Its runs, timed or not, include those on the perfect crystal, and the semilocal search for the defect's structures."]}}